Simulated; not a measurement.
{"material": "amorphous Ge₄₃Si₂₀Se₃₇", "nominal_atomic_percent": {"Ge": 43.0, "Se": 37.0, "Si": 20.0}, "how_its_cells_were_made": "A learned potential (a NEP) cooled 6 melts of about 100 atoms (starting temperature 1200 K) at 0.7 K/ps, under 0.3 GPa, and another, PET-MAD, annealed them. VASP, in r²SCAN+rVV10 without spin, then relaxed each glass's atoms and volume at 0 K. The melts were cooled under a load, which was chosen to bring six trial glasses near their measured densities. So fast a quench leaves more disorder than a real glass has, and the composition may really crystallise or unmix.", "cell": "Number 5 of 6. One cell's values scatter about the glass's.", "atoms_in_the_cell": {"Ge": 43, "Se": 37, "Si": 20}, "structure": {"method": "A learned potential's quench, last relaxed in r²SCAN+rVV10 by our DFT code.", "cubic_cell_side_angstrom": 13.711, "positions_angstrom": {"Ge": [[9.57, 8.82, 1.58], [11.14, 7.02, 2.09], [3.11, 12.81, 3.01], [1.93, 6.53, 11.99], [4.63, 13.68, 8.73], [8.72, 7.86, 13.24], [0.18, 12.51, 10.07], [5.4, 11.12, 5.82], [12.64, 9.16, 12.51], [1.45, 11.83, 1.52], [6.66, 6.76, 0.05], [2.81, 13.63, 12.29], [1.0, 3.32, 2.83], [11.15, 10.79, 1.66], [5.08, 0.61, 2.22], [2.35, 11.33, 12.99], [0.13, 4.48, 0.84], [2.72, 8.9, 3.52], [4.12, 9.66, 12.6], [4.27, 10.78, 3.67], [0.54, 9.78, 2.68], [6.68, 12.17, 12.45], [5.57, 8.5, 6.43], [11.72, 4.5, 5.05], [3.63, 4.76, 12.26], [2.16, 0.25, 9.88], [11.44, 5.07, 0.55], [4.14, 4.17, 0.85], [6.76, 7.39, 4.48], [1.3, 13.45, 4.61], [6.98, 13.07, 5.34], [13.26, 8.13, 1.11], [1.85, 0.25, 7.0], [0.67, 10.47, 11.38], [3.16, 2.36, 2.2], [5.35, 7.81, 10.24], [6.87, 12.54, 1.23], [6.04, 10.28, 2.06], [1.45, 6.59, 0.69], [10.32, 6.23, 12.37], [3.53, 7.2, 2.0], [1.89, 1.44, 0.28], [5.14, 6.67, 8.11]], "Se": [[6.12, 10.99, 9.14], [1.01, 2.38, 9.43], [12.96, 9.87, 4.71], [7.37, 0.37, 7.58], [4.35, 3.1, 10.36], [13.7, 5.8, 10.78], [8.95, 10.07, 4.97], [6.17, 1.32, 4.3], [12.9, 4.88, 7.16], [0.93, 5.38, 4.27], [11.3, 11.07, 12.93], [10.3, 3.01, 13.63], [13.61, 0.01, 1.09], [11.84, 13.66, 10.44], [13.11, 11.5, 7.77], [6.83, 4.93, 8.17], [10.75, 7.42, 8.96], [8.65, 4.48, 3.03], [9.27, 12.58, 2.05], [9.68, 11.2, 8.3], [3.5, 12.02, 7.15], [8.42, 9.43, 11.48], [3.02, 7.99, 5.8], [8.45, 13.21, 11.16], [7.85, 2.78, 11.02], [5.14, 0.37, 12.3], [1.8, 9.44, 9.54], [0.59, 3.01, 12.73], [10.96, 6.98, 4.57], [6.34, 3.09, 0.64], [4.56, 4.44, 4.85], [9.49, 4.48, 6.48], [3.82, 1.86, 6.92], [11.03, 0.85, 7.03], [11.4, 1.33, 3.61], [2.47, 5.35, 7.89], [11.11, 3.59, 9.83]], "Si": [[9.1, 12.28, 4.36], [11.28, 12.8, 8.42], [7.81, 9.1, 3.18], [7.91, 12.42, 9.1], [9.69, 4.03, 11.65], [2.78, 5.63, 5.58], [6.19, 10.05, 11.3], [5.64, 6.01, 11.76], [6.74, 5.02, 1.75], [13.17, 12.04, 5.35], [13.65, 1.15, 3.24], [5.11, 8.49, 0.72], [11.94, 7.28, 11.01], [11.13, 13.3, 5.12], [10.99, 5.24, 8.26], [3.14, 8.27, 10.93], [8.79, 6.0, 4.73], [5.22, 5.97, 3.23], [2.9, 3.19, 8.53], [6.41, 4.37, 10.3]]}}, "density": {"method": "The volume that VASP's r²SCAN+rVV10 gave after the learned potential's quench.", "known_error": "It was about 4% under the measured density in 32 chalcogenide glasses and films.", "g_per_cm3": 4.26}, "thermal_conductivity": {"method": "Calculated by the harmonic theory of Allen and Feldman, in r²SCAN+rVV10 without spin, by our plane-wave PAW DFT code. That relaxed the cell's atoms again at its volume, to 0.003 eV/Å, and found its force constants by perturbation theory, at 300 eV and Γ. They were interpolated to 4×4×4 wavevectors. The long-ranged forces of the Born charges are left out in this cell, where the filled and empty levels at that k-point, which may be a defect's, lie within 0.5 eV, and the levels there are smeared by 0.05 eV. A mode's diffusivity sums its couplings to the others by the heat flux, and we gave that sum's delta function a Gaussian's standard deviation of 0.53 meV, which is four spacings of the lower half of the modes. The modes have Bose–Einstein statistics, and the structure is frozen at every temperature. Anharmonicity, the long free paths of sound waves, any electrons' heat and a film's interfaces are left out.", "known_error": "It usually reads low, and it failed its check on changes. For about 35 chalcogenide glasses and films at room temperature, it gave a median of about 0.75 of the measured value, and 0.6 to 1.15 for eight in ten. Most bulk selenides read about 0.7, as did Ge₂Sb₂Te₅, the best-measured film, while one laboratory's films and two Te-rich glasses mostly read high. It followed the changes among bulk Ge–Ga–Se glasses, but among like tellurides it did worse than assuming none. Other temperatures are unchecked, and many such glasses soften or crystallise below 600 K.", "at_300_k_w_per_m_k": 0.23, "along_x_y_and_z_at_300_k_w_per_m_k": [0.251, 0.193, 0.245], "by_temperature_w_per_m_k": {"100 K": 0.197, "150 K": 0.215, "200 K": 0.223, "250 K": 0.227, "300 K": 0.23, "400 K": 0.232, "500 K": 0.233, "600 K": 0.234}}, "run_times": ["r²SCAN+rVV10 relaxation, perturbation theory and Allen–Feldman sums in our DFT code (100 atoms): 699 s on 16 vCPUs (AMD EPYC)."]}